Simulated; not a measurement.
{"formula": "NiAlCr4S8", "space_group": "F-43m", "property": "lattice thermal conductivity", "of": {"temperature_K": 300}, "method": {"name": "the phonons' Boltzmann equation with three-phonon, four-phonon and isotope scattering but none by spins, and wave-like tunnelling between branches, on forces from r²SCAN", "program": "The DFT code, phono3py 4.13 and FourPhonon 1.3, with our own scripts for the force constants", "known_error": "In our test of r²SCAN near 300 K on 44 crystals that are bonded in three dimensions, it lay typically 13% above single crystals' measured values and 50% above polycrystals', and one in ten was off by a factor of 2. None of those was a metal or a magnet, or held hydrogen."}, "notes": ["The conductivity is a mean over directions, for the perfect lattice as it is at 0 K, whether or not that survives to this temperature.", "The force constants were fitted to the forces in 28 randomly displaced supercells, with Born charges found by perturbation theory with PBEsol+U, on the crystal as relaxed in that, with a U of 2.8 eV on Cr and 6.2 eV on Ni.", "The strongest bonds set the cubic forces' share, which says little of a loosely held atom.", "The carriers' medians are weighted by the heat that each mode carries, and that of the free path needn't be the product of the other two. These medians follow whichever modes still carry the heat, so more scattering can raise them.", "Branches are counted from the lowest at each wavevector.", "The phonons' mesh has 729 wavevectors, and a listed mode's share of the heat is that of all its equivalent wavevectors together. The modes nearest Γ also stand for the longer waves that the mesh misses, so their shares, and those of the lowest frequencies, depend on the mesh.", "Tunnelling between branches is in the conductivity, and is left out of the shares of the heat and of the medians.", "The grains' walls are taken to scatter every phonon.", "The crystal is taken as perfectly ordered, and any mixing of its elements on one kind of site, as in a solid solution, would usually lower the conductivity, and greatly if their masses differ widely.", "An element's sites are numbered in the order in which the structure lists them.", "The heat capacity and the diffusivity too are the vibrations' alone.", "Wavevectors q are in the reciprocal axes of the conventional cell.", "The remaining notes are on the crystal's structure and ground state.", "r²SCAN's large moments can open a gap in a chalcogenide or pnictide of Fe, Co or Ni that is really a metal, as FeSe is, though a real gap may also be over twice as wide.", "r²SCAN can choose the wrong magnetic order, or give one to a crystal that really has none."], "caution": "The crystal's structure or ground state is in some doubt; see the notes after the results.", "structure": {"cell": {"a": 9.886}, "sites": [["Ni", "4a", 0, 0, 0], ["Al", "4c", 0.25, 0.25, 0.25], ["Cr", "16e", 0.6303, 0.6303, 0.6303], ["S", "16e", 0.3828, 0.3828, 0.3828], ["S", "16e", 0.8699, 0.8699, 0.8699]], "relaxed_in": "r²SCAN", "starting_structure": "a guess, made by putting other elements into another crystal's structure, and relaxing or resizing it with learned potentials"}, "values": {"conductivity_W_per_m_K": 14, "isotopically_pure_conductivity_W_per_m_K": 14, "conductivity_in_100_nm_grains_W_per_m_K": 6.5, "frequency_below_which_heat_is_carried_in_100_nm_grains_cm-1": {"50%": 85, "90%": 199}, "percent_of_heat_by_the_lowest_three_branches_in_100_nm_grains": 72, "lattice_thermal_diffusivity_mm2_per_s": 6.6, "isochoric_heat_capacity_MJ_per_m3_K": 2.08, "heat_carriers": {"median_free_path_nm": 120, "median_speed_km_per_s": 3.3, "median_lifetime_ps": 28, "percent_of_heat_capacity_that_carries_half_the_heat": 0.79}, "frequency_below_which_heat_is_carried_cm-1": {"50%": 61, "90%": 142}, "percent_of_heat_by_frequency_cm-1": {"0 to 40": 21, "40 to 60": 27, "60 to 80": 19, "80 to 100": 12, "100 to 120": 7, "120 to 140": 3, "140 to 160": 3, "160 to 180": 2, "180 to 200": 1, "over 200": 5}, "percent_of_heat_by_branch": {"1": 27, "2": 32, "3": 27, "4": 2, "5": 2, "6": 1, "7 to 42": 10}, "modes_that_carry_the_most_heat": [{"branch": 3, "at": "q = (1/9, 1/9, 1/9)", "equivalent_wavevectors": 8, "frequency_cm-1": 42, "speed_km_per_s": 6.4, "lifetime_ps": 78, "percent_of_heat": 8.1}, {"branch": 1, "at": "q = (1/9, 1/9, 1/9)", "equivalent_wavevectors": 8, "frequency_cm-1": 22, "speed_km_per_s": 3.3, "lifetime_ps": 160, "percent_of_heat": 4.4}, {"branch": 2, "at": "q = (1/9, 1/9, 1/9)", "equivalent_wavevectors": 8, "frequency_cm-1": 22, "speed_km_per_s": 3.3, "lifetime_ps": 160, "percent_of_heat": 4.4}, {"branch": 1, "at": "q = (1/3, 1/9, 1/9)", "equivalent_wavevectors": 24, "frequency_cm-1": 43, "speed_km_per_s": 3.3, "lifetime_ps": 65, "percent_of_heat": 3.8}, {"branch": 3, "at": "q = (1/3, 1/9, 1/9)", "equivalent_wavevectors": 24, "frequency_cm-1": 77, "speed_km_per_s": 5.7, "lifetime_ps": 21, "percent_of_heat": 3.6}, {"branch": 2, "at": "q = (2/9, 2/9, 0)", "equivalent_wavevectors": 12, "frequency_cm-1": 37, "speed_km_per_s": 3.5, "lifetime_ps": 97, "percent_of_heat": 3.5}, {"branch": 3, "at": "q = (2/9, 0, 0)", "equivalent_wavevectors": 6, "frequency_cm-1": 47, "speed_km_per_s": 6.1, "lifetime_ps": 53, "percent_of_heat": 3.5}, {"branch": 1, "at": "q = (2/9, 0, 0)", "equivalent_wavevectors": 6, "frequency_cm-1": 26, "speed_km_per_s": 3.5, "lifetime_ps": 150, "percent_of_heat": 3.3}], "heat_capacity_weighted_anharmonic_linewidth_percent_of_frequency": 0.6, "cubic_forces_at_classical_thermal_displacements_percent_of_harmonic": 17, "four_phonon_percent_of_heat_carrying_phonons_scattering": 6, "tunnelling_percent_of_conductivity": 1}, "ground_state": {"method": "r²SCAN", "program": "dft", "energy_above_hull_meV_per_atom": 0, "magnetic_order": "antiferromagnetic"}, "notes_on_the_results": {"notes": ["The forces are those of the antiferromagnetic state that was calculated, at 0 K. Its spins then have less symmetry than the crystal, so the fit averages the force constants over their domains, and misses the harmonic forces by 7.8%. Heat that the spins carry is left out, and so is their scattering of phonons. That scattering would lower the lattice's part, above all where the spins are disordered. In our test at 300 K, MnF₂, MnO and MnTe, and NiO and Fe₂O₃ with a U, came out at 0.7 to 1.4 times their measured conductivities, but Cr₂O₃ at 3.4 times.", "The conductivity would be 6% higher without four-phonon scattering, and unchanged in the relaxation-time approximation.", "Our own correction for the longest sound waves, which phono3py's mesh samples poorly, gives 14% of the conductivity.", "By the fitted force constants, the lowest optical mode at Γ is 140 cm⁻¹, with 46% of its kinetic energy on Ni, 27% on Cr and 26% on S (15% on S2 and 11% on S1); and the lowest mode of the waves that double the cell, at L, is 79 cm⁻¹, moving the atoms mostly across the wavevector, with 45% of its kinetic energy on S (26% on S2 and 19% on S1), 43% on Cr and 11% on Ni. A mode can be low because its atoms are heavy, so these shares needn't show which atom is held most loosely.", "A separate calculation of its harmonic spectrum, by frozen waves, found no imaginary mode at its own wavevectors.", "The remaining notes are on the crystal's structure and ground state.", "In its magnetic order, a distortion strains the crystal by up to 1.9% and shifts atoms by up to 0.08 Å, which is averaged out in the structure that is given."]}, "run_times": {"this_property": ["Drawing of randomly displaced supercells: 2 s on 4 vCPUs (Intel Xeon).", "r²SCAN single point, 32 runs (spin-polarised): from 41 s (84 atoms, 4 k-points) to 12 min (140 atoms, 12 k-points) on 16 vCPUs (AMD EPYC), summing to 87 min.", "PBEsol+U single point, 2 runs (28 atoms, 36 k-points, spin-polarised): 25 to 27 s each on 4 vCPUs (AMD EPYC).", "PBEsol+U single point (28 atoms, 96 k-points, spin-polarised): 21 s on 16 vCPUs (AMD EPYC).", "PBEsol+U search for the lowest filling of the orbitals (28 atoms, 8 k-points, spin-polarised, light settings): 89 s on 4 vCPUs (AMD EPYC).", "PBEsol+U relaxation (28 atoms, 36 k-points, spin-polarised, 6 steps): 18 s on 16 vCPUs (AMD EPYC).", "PBEsol+U single point with band energies, 6 runs (28 atoms, 96 k-points, spin-polarised): from 17 s (bands at 3 k-points) to 40 s (bands at 33 k-points) on 16 vCPUs (AMD EPYC), summing to 2.5 min.", "PBEsol+U DFPT permittivity and Born charges with their ground state (28 atoms, 64 k-points, 240-point k-mesh for the field's response in a reduced basis, spin-polarised): 10 min on 32 vCPUs (Intel Xeon).", "phono3py and FourPhonon, phonon Boltzmann transport with three-phonon scattering and randomly sampled four-phonon processes, after a fit of force constants to given forces (14 atoms, 729 three-phonon q-points): 1.7 min on 16 vCPUs (AMD EPYC).", "Together these used 30 vCPU-hours."]}}